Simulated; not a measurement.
{"formula": "La3Sc7Ir4", "space_group": "C2/m", "property": "Bader charges", "method": {"name": "r²SCAN, with Bader's analysis of the density", "program": "our DFT code", "known_error": "In our tests on over 100 crystals, our DFT code's and VASP's mean charges of an element differed by 0.01 e in the median, and by about 0.3 e at most, in perchlorates, where our DFT code's match a calculation with all the electrons."}, "notes": ["Sites are numbered by element in the order of the structure's list, and are given only where an element's atoms differ by 0.05 e or more.", "A Bader charge is not an oxidation state: in a salt it's usually smaller, and in an alloy it also counts how the atoms share the space.", "Our own script averages the atoms' charges, and gives any maximum of the density on a bond between two like atoms of a non-metal or metalloid to those atoms.", "Electrons between the atoms, as in an electride, count as an atom's unless the density has a maximum there.", "The values leave out spin–orbit coupling.", "The remaining notes are on the crystal's structure and ground state.", "r²SCAN can give a metal moments that are too large, or that the real one lacks, and can choose the wrong order."], "caution": "The crystal's structure or ground state is in some doubt; see the notes after the results.", "values": {"mean_charges_e": {"La": 1.16, "Sc": 1.13, "Ir": -2.84}, "charges_of_unlike_sites_e": {"La1": 1.5, "La2": 0.99, "Sc1": 0.36, "Sc2": 1.22, "Sc3": 1.39, "Sc4": 1.15, "Ir1": -2.99, "Ir2": -2.69}, "mean_basin_volumes_Å3": {"La": 24.9, "Sc": 14.8, "Ir": 36.7}}, "structure": {"cell": {"a": 17.06, "b": 4.413, "c": 10.846, "beta": 127.32}, "sites": [["La", "2a", 0, 0, 0], ["La", "4i", 0.3043, 0, 0.3053], ["Sc", "2c", 0, 0, 0.5], ["Sc", "4i", 0.1662, 0, 0.4222], ["Sc", "4i", 0.305, 0, 0.9705], ["Sc", "4i", 0.4941, 0, 0.7137], ["Ir", "4i", 0.1079, 0, 0.8451], ["Ir", "4i", 0.3314, 0, 0.7185]], "relaxed_in": "r²SCAN", "starting_structure": "a calculated one from the Alexandria database"}, "ground_state": {"method": "r²SCAN", "program": "our DFT code", "energy_above_hull_meV_per_atom": 100, "magnetic_order": "antiferromagnetic", "kind_of_order_is_decided_in_this_method": false}, "notes_on_the_results": {"notes": ["The remaining notes are on the crystal's structure and ground state.", "The magnetic order is undecided, since the lowest states are too close to rank with confidence."]}, "run_times": {"this_property": ["Our DFT code, r²SCAN single point with Bader charges (28 atoms, 160 k-points, spin-polarised): 6.6 min on 16 vCPUs (AMD EPYC)."]}}